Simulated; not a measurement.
{"formula": "K3VO(CO3)(O2)2", "space_group": "Cm", "property": "electric field gradients and quadrupole couplings", "method": {"name": "r²SCAN", "program": "dft", "known_error": "In our tests on 74 crystals, 83 quadrupole couplings of various elements lay typically 10% from the measured ones, and within 25% four times in five, though small ones can be far off."}, "notes": ["The gradients are for atoms at rest. Vzz is the tensor's principal value of largest size. A coupling is the size of eQVzz/h, for the isotope's tabulated quadrupole moment Q (Stone, IAEA, INDC(NDS)-0833, 2021). A site's number counts its element's sites in the structure's order.", "The remaining notes are on the crystal's structure and ground state.", "In a chromate or an alkali metal's vanadate, the gap in r²SCAN can be too wide, as four were by 15 to 23% in our tests."], "caution": "Some of these results are doubtful; see the notes after them.", "values": {"sites": {"K1": {"Vzz_1e21_V_per_m2": -1.04, "asymmetry": 0.19, "isotope": "39K", "quadrupole_coupling_size_MHz": 1.51, "highest_NQR_line_MHz": 0.761}, "K2": {"Vzz_1e21_V_per_m2": -2.15, "asymmetry": 0.96, "isotope": "39K", "quadrupole_coupling_size_MHz": 3.14, "highest_NQR_line_MHz": 1.8}, "V": {"Vzz_1e21_V_per_m2": 4.92, "asymmetry": 0.53, "Vzz_axis": "at 35° to its shortest bond (to O)", "isotope": "51V", "quadrupole_coupling_size_MHz": 6.19, "highest_NQR_line_MHz": 1.29}, "C": {"Vzz_1e21_V_per_m2": 2.88, "asymmetry": 0.41}, "O1": {"Vzz_1e21_V_per_m2": -1.37, "asymmetry": 0.24, "isotope": "17O", "quadrupole_coupling_size_MHz": 0.847, "highest_NQR_line_MHz": 0.251}, "O2": {"Vzz_1e21_V_per_m2": 11.0, "asymmetry": 0.56, "isotope": "17O", "quadrupole_coupling_size_MHz": 6.79, "highest_NQR_line_MHz": 1.93}, "O3": {"Vzz_1e21_V_per_m2": 10.8, "asymmetry": 0.02, "isotope": "17O", "quadrupole_coupling_size_MHz": 6.69, "highest_NQR_line_MHz": 2.01}, "O4": {"Vzz_1e21_V_per_m2": -11.9, "asymmetry": 0.81, "isotope": "17O", "quadrupole_coupling_size_MHz": 7.38, "highest_NQR_line_MHz": 2.01}, "O5": {"Vzz_1e21_V_per_m2": 26.1, "asymmetry": 0.59, "isotope": "17O", "quadrupole_coupling_size_MHz": 16.2, "highest_NQR_line_MHz": 4.58}, "O6": {"Vzz_1e21_V_per_m2": 28.1, "asymmetry": 0.55, "isotope": "17O", "quadrupole_coupling_size_MHz": 17.4, "highest_NQR_line_MHz": 4.96}}}, "structure": {"cell": {"a": 8.876, "b": 9.232, "c": 5.583, "beta": 122.79}, "sites": [["K", "2a", 0, 0, 0], ["K", "4b", 0.0341, 0.2831, 0.5446], ["V", "2a", 0.4019, 0, 0.9065], ["C", "2a", 0.7416, 0, 0.2595], ["O", "2a", 0.2971, 0, 0.5618], ["O", "2a", 0.6432, 0, 0.3637], ["O", "2a", 0.6518, 0, 0.9786], ["O", "2a", 0.9099, 0, 0.4076], ["O", "4b", 0.2888, 0.1395, -0.0028], ["O", "4b", 0.4258, 0.2073, 0.9705]], "relaxed_in": "r²SCAN", "starting_structure": "a measured one from the Crystallography Open Database"}, "ground_state": {"method": "r²SCAN", "program": "dft", "energy_above_hull_meV_per_atom": 56, "magnetic_order": "none"}, "notes_on_the_results": {"notes": ["By Löwdin's projections, V's d orbitals hold 3.28 electrons, and dxy + dx²−y² − (dxz + dyz)/2 − dz² is +0.09, with z along the axis of Vzz. These counts move charge from anions to cations, so they compare only between sites with like neighbours, and to about 0.03 electron. A positive imbalance makes Vzz more positive, but uneven p orbitals, which aren't counted, often outweigh it.", "Where the asymmetry is near 1, Vzz's sign and axis say little."]}, "run_times": {"this_property": ["r²SCAN single point with electric field gradients (13 atoms, 192 k-points): 27 s on 4 vCPUs (AMD EPYC).", "r²SCAN single point (13 atoms, 192 k-points): 38 s on 4 vCPUs (AMD EPYC).", "Together these used 4.3 vCPU-minutes."]}}